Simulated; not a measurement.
{"formula": "KLuZnS3", "space_group": "Cmcm", "property": "band gap", "method": {"name": "HSE06, without phonons or spin–orbit coupling, but for the values that name the coupling", "program": "dft", "known_error": "In our tests on 150 semiconductors to which it gave 1 to 4 eV, HSE06 missed the measured gap by 0.3 eV on average, and was up to about 1 eV too narrow in ionic ones."}, "notes": ["Coordinates of k are in the reciprocal axes of the conventional cell."], "structure": {"cell": {"a": 3.909, "b": 14.151, "c": 10.351}, "sites": [["K", "4c", 0, 0.2562, 0.25], ["Lu", "4a", 0, 0, 0], ["Zn", "4c", 0, 0.5378, 0.25], ["S", "4c", 0, 0.9389, 0.25], ["S", "8f", 0, 0.3777, 0.5612]], "relaxed_in": "r²SCAN", "starting_structure": "a calculated one from the Open Quantum Materials Database"}, "values": {"band_gap_eV": 3.73, "gap_type": "indirect", "valence_top_at": "Γ", "conduction_bottom_at": "zone-boundary point k = (0, 1, 0)", "least_direct_gap_eV": 3.83, "least_direct_gap_at": "zone-boundary point k = (0, 1, 0)", "band_gap_with_spin_orbit_eV": 3.71}, "ground_state": {"method": "r²SCAN", "program": "dft", "energy_above_hull_meV_per_atom": 28, "band_gap_eV": 3.1, "magnetic_order": "none"}, "notes_on_the_results": {"notes": ["The gap with spin–orbit coupling is HSE06's, less the 0.02 eV that the coupling takes from the gap in r²SCAN on this structure."]}, "run_times": {"this_property": ["HSE06 single point with band energies (12 atoms, 24 k-points, bands at 3 k-points): 26 s on 16 vCPUs (Intel Xeon).", "r²SCAN+SOC single point with band energies (12 atoms, 48 k-points, with a search for the band edges over many further k-points): 20 s on 16 vCPUs (Intel Xeon).", "Together these used 12 vCPU-minutes.", "Of these, the runs added for a study of the band edges with spin–orbit coupling (methods run: r²SCAN+SOC) used 5.3 vCPU-minutes.", "A calculation may also rest on runs that weren't added for it."]}}